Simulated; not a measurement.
{"formula": "KHF2", "space_group": "I4/mcm", "property": "relaxed structure and ground state", "method": {"name": "PBE", "program": "VASP 6.6.1", "in_general": "The crystal is relaxed with density functional theory in VASP, a plane-wave PAW code, using PBE, a GGA functional, with spin. DFT starts from a learned potential's guess (PET-MAD or PET-OMat) where that lies near the starting structure, and from the starting structure too where the guess goes far. A few collinear magnetic orders are tried wherever a moment survives, and the relaxation keeps the starting symmetry unless such an order lowers it. All this is at 0 K, for perfectly ordered crystals, without zero-point energy, spin–orbit coupling, a Hubbard U or long-range dispersion forces. VASP gives the energies, forces and stresses, and our own optimiser moves the atoms and the cell, with the stress corrected for the finite cutoff."}, "structure": {"cell": {"a": 5.749, "c": 6.925}, "sites": [["K", "4a", 0, 0, 0.25], ["H", "4d", 0, 0.5, 0], ["F", "8h", 0.1415, 0.6415, 0]], "relaxed_in": "PBE", "starting_structure": "a measured one from the Crystallography Open Database", "before_relaxation": {"space_group": "I4/mcm", "cell": {"a": 5.67, "c": 6.81}, "sites": [["K", "4a", 0, 0, 0.25], ["H", "4d", 0, 0.5, 0], ["F", "8h", 0.1408, 0.6408, 0]]}}, "values": {"volume_Å3_per_atom": 14.3, "density_g_per_cm3": 2.27, "formation_energy_eV_per_atom": -2.281, "band_gap_eV": 6.89, "least_direct_gap_eV": 6.94, "magnetic_order": "none"}, "measured": ["Measured at an unlisted temperature: a = 5.670 Å and c = 6.810 Å (Peterson and Levy, The Journal of Chemical Physics, 1952; COD 1009029). The relaxed volume is 4.5% larger. In the measured cell, the relaxed fractional coordinates put every atom within 0.01 Å of its measured place."], "notes_on_the_results": {"notes": ["Relaxed KHF₂: space group I4/mcm, 8 atoms in the primitive cell, 14.30 Å³ per atom, 2.27 g/cm³", "Neighbours: K has 8 F at 2.81 Å [KF₈ square antiprism]. H has 2 F at 1.15 Å (180° apart). F has 1 H at 1.15 Å and 4 K at 2.81 Å. The shortest K–K distance is 3.46 Å.", "Formation energy: −2.281 eV per atom, from bcc K (space group Im-3m), H₂ molecules and F₂ molecules.", "Magnetism: no moments survive from a start with parallel spins.", "Band gap (PBE): 6.89 eV, indirect, from the zone-boundary point k = (0, 0, 1) to Γ. The least direct gap is 6.94 eV, at Γ. Here k is in the reciprocal axes of the conventional cell."]}, "run_times": {"this_calculation": ["VASP, PBE single point, 2 runs (8 atoms): 16 s (192 k-points) and 31 s (75 k-points, spin-polarised, light settings) on 16 vCPUs (AMD EPYC).", "The learned potential PET-OMat, finite-difference Hessian to precondition DFT's relaxation (8 atoms): 13 s on 4 vCPUs (AMD EPYC).", "VASP, PBE relaxation (8 atoms, 75 k-points, 4 steps): 25 s on 16 vCPUs (Intel Xeon).", "VASP, PBE single point with band energies (8 atoms, 72 k-points, bands at 77 k-points): 28 s on 16 vCPUs (AMD EPYC).", "Together these used 28 vCPU-minutes."]}}